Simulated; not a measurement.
{"material": "amorphous Si₈₅Ca₁₅ oxynitride with 52% N", "nominal_atomic_percent": {"Ca": 6.08, "N": 30.93, "O": 28.55, "Si": 34.44}, "how_its_cells_were_made": "The learned potential PET-MAD-S 1.6 cooled 6 melts of about 99 atoms (starting temperature 3700 to 4200 K) at 81 to 93 K/ps, with its pressure corrected to DFT's, to 45% of their starting temperature, and then to 300 K in a few ps. VASP, in r²SCAN+rVV10 without spin, then relaxed each glass's atoms and volume at 0 K. Springs kept the hot anions from pairing. So fast a quench leaves more disorder than a real glass has, and the composition may really crystallise or unmix.", "cell": "Number 6 of 6. One cell's values scatter about the glass's.", "atoms_in_the_cell": {"Ca": 6, "N": 32, "O": 30, "Si": 36}, "structure": {"method": "A learned potential's quench, last relaxed in r²SCAN+rVV10 by our DFT code.", "cubic_cell_side_angstrom": 10.982, "positions_angstrom": {"Ca": [[3.29, 9.04, 3.5], [6.12, 1.66, 7.51], [4.04, 1.89, 3.77], [0.25, 3.61, 3.34], [1.04, 8.53, 9.9], [10.71, 1.59, 6.42]], "N": [[6.04, 6.61, 10.62], [10.78, 9.93, 6.43], [2.26, 0.34, 10.27], [4.2, 4.78, 9.06], [1.14, 6.08, 6.75], [3.82, 6.41, 6.65], [9.18, 2.86, 8.44], [8.09, 0.68, 10.01], [10.32, 9.42, 0.28], [8.29, 8.29, 6.91], [2.12, 3.15, 10.18], [6.61, 6.28, 5.96], [0.98, 0.28, 1.75], [4.64, 4.16, 0.58], [2.74, 3.9, 7.21], [5.04, 10.61, 3.4], [10.41, 1.05, 4.06], [9.02, 0.45, 1.62], [6.1, 0.55, 0.93], [9.15, 5.62, 7.08], [6.92, 10.49, 7.94], [10.64, 1.35, 10.49], [7.25, 4.82, 1.34], [3.28, 1.9, 1.47], [10.11, 4.36, 1.0], [5.33, 8.53, 6.95], [8.75, 2.93, 2.92], [7.49, 3.48, 5.35], [4.48, 7.32, 4.33], [7.54, 1.02, 3.98], [8.97, 6.86, 0.24], [2.68, 8.22, 8.24]], "O": [[7.56, 9.0, 10.5], [4.72, 5.06, 3.03], [1.54, 1.39, 8.23], [3.55, 10.19, 1.36], [10.36, 6.47, 2.6], [0.81, 6.58, 0.51], [10.62, 5.17, 8.96], [5.42, 1.1, 5.52], [2.14, 4.47, 1.53], [5.33, 4.09, 6.77], [1.86, 1.97, 3.82], [0.46, 3.67, 5.63], [4.95, 8.93, 9.65], [3.85, 10.58, 7.95], [4.02, 2.0, 8.68], [1.95, 8.3, 5.56], [8.23, 2.59, 0.28], [6.03, 3.03, 2.93], [10.65, 7.73, 8.11], [2.61, 6.76, 2.59], [9.46, 9.87, 8.72], [6.91, 9.77, 5.22], [8.85, 6.94, 4.62], [1.59, 10.41, 4.32], [10.78, 8.62, 4.0], [7.93, 4.99, 9.56], [2.58, 5.01, 4.62], [3.33, 6.46, 0.06], [5.64, 8.84, 1.27], [8.67, 8.47, 2.31]], "Si": [[7.35, 2.71, 3.9], [4.19, 8.97, 8.19], [7.96, 10.24, 9.19], [9.62, 7.68, 3.4], [5.1, 7.23, 5.86], [1.18, 1.69, 9.88], [9.13, 4.54, 8.52], [8.65, 3.75, 1.45], [6.55, 4.63, 5.88], [10.5, 0.04, 0.8], [2.21, 6.06, 1.17], [1.69, 4.59, 6.02], [4.08, 4.98, 7.39], [3.11, 3.42, 8.83], [8.26, 6.78, 6.13], [10.7, 6.16, 7.65], [6.21, 0.08, 4.52], [3.02, 0.68, 8.75], [3.06, 3.32, 0.72], [6.87, 9.31, 6.77], [4.62, 5.55, 10.52], [10.29, 5.99, 1.02], [0.94, 0.71, 3.46], [5.69, 4.31, 1.93], [5.95, 8.34, 10.76], [7.58, 5.84, 10.92], [2.57, 0.47, 1.0], [5.22, 10.41, 1.74], [3.61, 6.03, 3.75], [9.03, 1.14, 3.17], [9.15, 1.99, 9.86], [7.63, 0.91, 0.64], [8.98, 8.53, 0.67], [2.34, 7.33, 6.86], [9.8, 9.01, 7.4], [0.68, 9.32, 5.18]]}}, "density": {"method": "The volume that VASP's r²SCAN+rVV10 gave after the learned potential's quench.", "known_error": "It was 4% from the measured density (root mean square) in 45 oxide glasses and dense films.", "g_per_cm3": 2.73}, "thermal_conductivity": {"method": "Calculated by the harmonic theory of Allen and Feldman, in r²SCAN+rVV10 without spin, by our plane-wave PAW DFT code. That relaxed the cell's atoms again at its volume, to 0.003 eV/Å, and found its force constants by perturbation theory, at 500 eV and Γ. They were interpolated to 4×4×4 wavevectors, with the long-ranged forces of the Born charges. A mode's diffusivity sums its couplings to the others by the heat flux, and we gave that sum's delta function a Gaussian's standard deviation of 1.5 meV, which is four spacings of the lower half of the modes. The modes have Bose–Einstein statistics, and the structure is frozen at every temperature. Anharmonicity, the long free paths of sound waves, any electrons' heat and a film's interfaces are left out.", "known_error": "It usually reads low, and it failed its check on films. For about 55 bulk oxide glasses at room temperature, it gave a median 0.8 of the measured value, and 0.65 to 1.1 for eight in ten. About a quarter of those were measured as diffusivities, which we multiplied by our own heat capacities. For 19 oxide and nitride films the median was 0.8 too, but that range was 0.5 to 1.6, and it predicted the changes between one laboratory's films no better than assuming none. In–Zn and In–Ga–Zn oxides read 0.45 to 0.75, and no oxide of Hf or Zr could be checked. Other temperatures are nearly unchecked, and the cold values can be much lower still, as Si₃N₄'s was at 100 K.", "at_300_k_w_per_m_k": 1.01, "along_x_y_and_z_at_300_k_w_per_m_k": [1.08, 0.959, 1.0], "by_temperature_w_per_m_k": {"100 K": 0.432, "150 K": 0.652, "200 K": 0.81, "250 K": 0.926, "300 K": 1.01, "400 K": 1.13, "500 K": 1.21, "600 K": 1.25}}, "dielectric_response": {"method": "Perturbation theory in r²SCAN+rVV10 by our DFT code, on a shifted 2×2×2 mesh, with the ions' part from the harmonic modes at Γ. One soft mode can dominate that part in a cell.", "known_error": "These weren't themselves checked against measurements. In 356 oxide cells both constants were a median 2% above those of a method in VASP, whose static constant erred by about 25% against measured oxides. That one was 1.6 to 1.8 times too high for five of nine films with much La or Zr, and only 0.4 to 0.6 of the four highest measured constants, those of Nb₂O₅, SrTa₂O₆, LaLuO₃ and a bismuth borate.", "electronic_dielectric_constant": 3.14, "static_dielectric_constant": 7.5, "mean_born_charges_e": {"Ca": 2.48, "N": -2.22, "O": -1.9, "Si": 3.14}}, "run_times": ["r²SCAN+rVV10 relaxation, perturbation theory with a field and Allen–Feldman sums in our DFT code (104 atoms): 427 s on 16 vCPUs (AMD EPYC)."]}